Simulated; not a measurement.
{"formula": "Ac2Al2Ge", "space_group": "Cmcm", "property": "electric field gradients and quadrupole couplings", "method": {"name": "r²SCAN", "program": "dft", "known_error": "In our tests on 74 crystals, none a known magnet or with a U, 83 quadrupole couplings lay typically 10% from the measured ones, but small ones can be far off, and in four salts with nearly degenerate d orbitals Fe's Mössbauer splittings were mostly 1.6 to 3 times too large."}, "notes": ["The gradients are for atoms at rest. Vzz is the tensor's principal value of largest size. A coupling is the size of eQVzz/h, for the isotope's tabulated quadrupole moment Q (Stone, IAEA, INDC(NDS)-0833, 2021). A site's number counts its element's sites in the structure's order.", "We haven't compared a gradient at Ac1 and Ac2 with measurement, so the known error doesn't cover it.", "The gradients are those of the magnetic state, whose order, uneven filling of the orbitals or slight distortion can give a site a gradient or an asymmetry that the structure's symmetry forbids. Where it makes a site's atoms differ, the largest is given. An NQR line leaves out the hyperfine field of that order, which would split it.", "The values leave out spin–orbit coupling.", "The remaining notes are on the crystal's structure and ground state.", "r²SCAN can give a metal moments that are too large, or that the real one lacks, and can choose the wrong order."], "caution": "Some of these results are doubtful; see the notes after them.", "values": {"sites": {"Ac1": {"Vzz_1e21_V_per_m2": -7.05, "asymmetry": 0.52}, "Ac2": {"Vzz_1e21_V_per_m2": -4.39, "asymmetry": 0.56}, "Al1": {"Vzz_1e21_V_per_m2": 1.42, "asymmetry": 0.56, "Vzz_axis": "along a", "isotope": "27Al", "quadrupole_coupling_size_MHz": 5.04, "highest_NQR_line_MHz": 1.43}, "Al2": {"Vzz_1e21_V_per_m2": 1.04, "asymmetry": 0.47, "Vzz_axis": "along a", "isotope": "27Al", "quadrupole_coupling_size_MHz": 3.67, "highest_NQR_line_MHz": 1.06}, "Ge": {"Vzz_1e21_V_per_m2": -4.08, "asymmetry": 0.35, "isotope": "73Ge", "quadrupole_coupling_size_MHz": 19.3, "highest_NQR_line_MHz": 3.19}}}, "structure": {"cell": {"a": 4.311, "b": 27.795, "c": 4.744}, "sites": [["Ac", "4c", 0, 0.0735, 0.25], ["Ac", "4c", 0, 0.7041, 0.25], ["Al", "4c", 0, 0.3825, 0.25], ["Al", "4c", 0, 0.4769, 0.25], ["Ge", "4c", 0, 0.8291, 0.25]], "relaxed_in": "r²SCAN", "starting_structure": "a guess, made by putting other elements into another crystal's structure, and relaxing or resizing it with learned potentials"}, "ground_state": {"method": "r²SCAN", "program": "dft", "energy_above_hull_meV_per_atom": 17, "magnetic_order": "antiferromagnetic", "kind_of_order_is_decided_in_this_method": false}, "notes_on_the_results": {"notes": ["By Löwdin's projections, Al1's p orbital along the axis of Vzz holds 0.62 electrons, and the two across it 0.76 each on average; Al2's p orbital along the axis of Vzz holds 0.75 electrons, and the two across it 0.73 each on average. These counts move charge from anions to cations, so they compare only between sites with like neighbours, and to about 0.03 electron. In our tests an imbalance of under 0.2 electron followed the gradient poorly.", "At Ac1, Ac2 and Ge, a coarser mesh of k-points may change the gradient by up to a quarter, or by 0.04 × 10²¹ V/m² where it is small.", "The remaining notes are on the crystal's structure and ground state.", "The magnetic order is undecided, since the lowest states are too close to rank with confidence."]}, "run_times": {"this_property": ["r²SCAN single point with electric field gradients, 2 runs (20 atoms, spin-polarised): 82 s (180 k-points) and 2.9 min (352 k-points) on 16 vCPUs (Intel Xeon).", "r²SCAN single point (20 atoms, 216 k-points, spin-polarised): 3.1 min on 16 vCPUs (Intel Xeon).", "Together these used 2.0 vCPU-hours."]}}